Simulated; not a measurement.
{"series": "B–C pairs in conductors", "what_changes": "the host", "about": "These values are gathered from the members' own records, and the series may have further members that aren't given here. A pair of members is compared in the methods that have both. The methods disagree on it if two put it in opposite orders, each by more than any stated margin, and it's otherwise too close to tell if one is within that margin. Signs are counted likewise. A percentage is null where the mean size is within the margin. Agreement between methods doesn't show that they're right.", "quantities": [{"quantity": "the greatest binding energy among the forms calculated, positive where the two attract, in eV", "methods_and_checks": ["Plane-wave PAW DFT in VASP 6.6.1, at 0 K and with no zero-point energy, in one periodic supercell of the ideal crystal. The learned potential PET-MAD proposed starts, and r²SCAN relaxed them. PBEsol and RPBE are single points on those structures, scaled to each one's own volume, and might themselves prefer others. All three share r²SCAN's corrections for a denser k-mesh and for elastic images. Against five measured pairs of substitutional metals in Cu and Ag, r²SCAN's mean error is 0.03 eV (29%), and it missed our mark on their differences, so close members may be out of order. It binds six measured pairs with interstitial guests in Nb and Ta 8 to 80% too weakly, which met our mark for two interstitials, and missed it for an interstitial with a substitutional guest. Compounds haven't been checked. In three tests in Al and Cu, a larger cell moved r²SCAN's values by 0.001 to 0.08 eV (2 to 60%)."], "members": [{"member": "Cu, with B (between the sites) and C (between the sites)", "note": "r²SCAN's are 1.56 Å apart. Its own record lists doubts.", "r²SCAN": 0.306, "PBEsol": 0.298, "RPBE": 0.33}, {"member": "Mo, with B (between the sites) and C (between the sites)", "note": "r²SCAN's are 2.87 Å apart. Its own record lists doubts.", "r²SCAN": 0.405, "PBEsol": 0.417, "RPBE": 0.37}, {"member": "Ru, with B (between the sites) and C (between the sites)", "note": "r²SCAN's are 4.28 Å apart. Its own record lists doubts.", "r²SCAN": 0.042, "PBEsol": 0.038, "RPBE": 0.05}], "agreement": {"margin": 0.02, "all methods": {"on_each_member's_sign": {"agree": 3, "disagree": 0}, "on_each_pair's_order": {"agree": 3, "disagree": 0}}, "PBEsol against r²SCAN": {"on_each_member's_sign": {"agree": 3, "disagree": 0}, "on_each_pair's_order": {"agree": 3, "disagree": 0}, "mean_difference": 0.0, "mean_absolute_difference_as_percent_of_the_mean_size": 3.2, "mean_absolute_difference_in_changes_between_members_as_percent_of_their_mean_size": 5.5}, "RPBE against r²SCAN": {"on_each_member's_sign": {"agree": 3, "disagree": 0}, "on_each_pair's_order": {"agree": 3, "disagree": 0}, "mean_difference": -0.001, "mean_absolute_difference_as_percent_of_the_mean_size": 8.9, "mean_absolute_difference_in_changes_between_members_as_percent_of_their_mean_size": 16.3}}}, {"quantity": "the binding energy of the closest form calculated (r²SCAN's lowest of any within 0.15 Å of the least distance), positive where the two attract, in eV", "methods_and_checks": ["Plane-wave PAW DFT in VASP 6.6.1, at 0 K and with no zero-point energy, in one periodic supercell of the ideal crystal. The learned potential PET-MAD proposed starts, and r²SCAN relaxed them. PBEsol and RPBE are single points on those structures, scaled to each one's own volume, and might themselves prefer others. All three share r²SCAN's corrections for a denser k-mesh and for elastic images. Against five measured pairs of substitutional metals in Cu and Ag, r²SCAN's mean error is 0.03 eV (29%), and it missed our mark on their differences, so close members may be out of order. It binds six measured pairs with interstitial guests in Nb and Ta 8 to 80% too weakly, which met our mark for two interstitials, and missed it for an interstitial with a substitutional guest. Compounds haven't been checked. In three tests in Al and Cu, a larger cell moved r²SCAN's values by 0.001 to 0.08 eV (2 to 60%)."], "members": [{"member": "Cu, with B (between the sites) and C (between the sites)", "note": "r²SCAN's are 1.56 Å apart. Its own record lists doubts.", "r²SCAN": 0.306, "PBEsol": 0.298, "RPBE": 0.33}, {"member": "Mo, with B (between the sites) and C (between the sites)", "note": "r²SCAN's are 1.64 Å apart. Its own record lists doubts.", "r²SCAN": -0.124, "PBEsol": 0.0, "RPBE": -0.129}, {"member": "Ru, with B (between the sites) and C (between the sites)", "note": "r²SCAN's are 1.78 Å apart. Its own record lists doubts.", "r²SCAN": -0.232, "PBEsol": -0.151, "RPBE": -0.209}], "agreement": {"margin": 0.02, "all methods": {"on_each_member's_sign": {"agree": 2, "disagree": 0, "too_close_to_tell": 1}, "on_each_pair's_order": {"agree": 3, "disagree": 0}}, "PBEsol against r²SCAN": {"on_each_member's_sign": {"agree": 2, "disagree": 0, "too_close_to_tell": 1}, "on_each_pair's_order": {"agree": 3, "disagree": 0}, "mean_difference": 0.0657, "mean_absolute_difference_as_percent_of_the_mean_size": 32.2, "mean_absolute_difference_in_changes_between_members_as_percent_of_their_mean_size": 24.5}, "RPBE against r²SCAN": {"on_each_member's_sign": {"agree": 3, "disagree": 0}, "on_each_pair's_order": {"agree": 3, "disagree": 0}, "mean_difference": 0.014, "mean_absolute_difference_as_percent_of_the_mean_size": 7.9, "mean_absolute_difference_in_changes_between_members_as_percent_of_their_mean_size": 5.4}}}]}